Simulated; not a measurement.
{"formula": "Y2In9Sn", "space_group": "P4/mmm", "property": "Bader charges", "method": {"name": "r²SCAN, with Bader's analysis of the density", "program": "our DFT code", "known_error": "In our tests on over 100 crystals, our DFT code's and VASP's mean charges of an element differed by 0.01 e in the median, and by about 0.3 e at most, in perchlorates, where our DFT code's match a calculation with all the electrons."}, "notes": ["Sites are numbered by element in the order of the structure's list, and are given only where an element's atoms differ by 0.05 e or more.", "A Bader charge is not an oxidation state: in a salt it's usually smaller, and in an alloy it also counts how the atoms share the space.", "Our own script averages the atoms' charges, and gives any maximum of the density on a bond between two like atoms of a non-metal or metalloid to those atoms.", "Electrons between the atoms, as in an electride, count as an atom's unless the density has a maximum there.", "The values leave out spin–orbit coupling.", "The remaining notes are on the crystal's structure and ground state.", "r²SCAN puts grey tin, the reference for Sn, about 0.1 eV per atom too far below white tin, the metal (against the real difference in Mehl et al., arXiv:2010.07168). So a metal's formation energy can be about 0.1 eV too high for each Sn atom, as our fit to measured intermetallics also finds, with a wide scatter. That changes its energy above the hull only where elemental Sn is a competing phase."], "values": {"mean_charges_e": {"Y": 1.48, "In": -0.32, "Sn": -0.06}, "charges_of_unlike_sites_e": {"In1": 0.03, "In2": -0.52, "In3": -0.52, "In4": -0.21}, "mean_basin_volumes_Å3": {"Y": 17.6, "In": 26.8, "Sn": 27.2}}, "structure": {"cell": {"a": 4.636, "c": 14.115}, "sites": [["Y", "2g", 0, 0, 0.3392], ["In", "1c", 0.5, 0.5, 0], ["In", "2e", 0, 0.5, 0.5], ["In", "2h", 0.5, 0.5, 0.3364], ["In", "4i", 0, 0.5, 0.1695], ["Sn", "1a", 0, 0, 0]], "relaxed_in": "r²SCAN", "starting_structure": "a calculated one from the Alexandria database"}, "ground_state": {"method": "r²SCAN", "program": "our DFT code", "energy_above_hull_meV_per_atom": 59, "magnetic_order": "none"}, "run_times": {"this_property": ["Our DFT code, r²SCAN single point with Bader charges (12 atoms, 288 k-points): 31 s on 4 vCPUs (AMD EPYC)."]}}